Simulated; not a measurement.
{"formula": "NaGd(SO4)2·H2O", "space_group": "P3_221", "property": "lattice thermal conductivity", "of": {"temperature_K": 300}, "method": {"name": "harmonic phonons by finite displacements in r²SCAN", "program": "Our DFT code for the forces and phonopy 4.13 for the interpolation, with our own scripts for the force constants and sums", "known_error": "In our tests of r²SCAN, 11 of 136 crystals with a measured structure had an imaginary mode, and in 7 crystals whose lowest mode was at 20i to 73i cm⁻¹, VASP's lay within 9 cm⁻¹ of it."}, "notes": ["The remaining notes are on the crystal's structure and ground state.", "The gap in r²SCAN is typically 20 to 30% too narrow, by our tests.", "r²SCAN can choose the wrong magnetic order, or give one to a crystal that really has none."], "caution": "Some of these results are doubtful; see the notes after them.", "structure": {"cell": {"a": 6.894, "c": 12.746}, "sites": [["Na", "3a", 0.4731, 0, "2/3"], ["Gd", "3b", 0.4364, 0, "1/6"], ["H", "6c", 0.0464, 0.9511, 0.459], ["S", "6c", 0.0135, 0.4563, 0.5915], ["O", "3b", 0.0852, 0, "1/6"], ["O", "6c", 0.1253, 0.6203, 0.1506], ["O", "6c", 0.1274, 0.3865, 0.0073], ["O", "6c", 0.1332, 0.6467, 0.6646], ["O", "6c", 0.1703, 0.4125, 0.5309]], "relaxed_in": "r²SCAN", "starting_structure": "a measured one from the Crystallography Open Database"}, "values": {"conductivity_W_per_m_K": null}, "ground_state": {"method": "r²SCAN", "program": "our DFT code", "energy_above_hull_meV_per_atom": 0, "magnetic_order": "ferromagnetic", "kind_of_order_is_decided_in_this_method": false}, "notes_on_the_results": {"notes": ["No conductivity was calculated, since the Boltzmann equation needs every phonon to be real.", "There are imaginary modes at 4 of the 4 wavevectors that were calculated. The lowest calculated mode is 152i cm⁻¹ at M. It has 50% of its kinetic energy on H and 47% on O. H moves furthest. So the crystal would distort at 0 K, unless zero-point motion prevents it. Heat can make such a structure stable, which harmonic phonons can't show.", "The remaining notes are on the crystal's structure and ground state.", "The magnetic order is undecided, since the lowest states are too close to rank with confidence."]}, "run_times": {"this_property": ["Our DFT code, r²SCAN single point, 211 runs (spin-polarised): from 20 s (45 atoms, 24 k-points) to 88 s (90 atoms, 12 k-points) on 16 vCPUs (AMD EPYC), summing to 3.3 h.", "Our DFT code, PBEsol single point (45 atoms, 36 k-points, spin-polarised): 44 s on 4 vCPUs (AMD EPYC).", "Our DFT code, PBEsol single point (45 atoms, 108 k-points, spin-polarised): 25 s on 16 vCPUs (AMD EPYC).", "Our DFT code, PBEsol relaxation (45 atoms, 36 k-points, spin-polarised, 6 steps): 23 s on 16 vCPUs (AMD EPYC).", "Our DFT code, PBEsol single point with band energies, 2 runs (45 atoms, 108 k-points, spin-polarised): 49 s (bands at 24 k-points) and 61 s (bands at 30 k-points) on 16 vCPUs (AMD EPYC).", "Our DFT code, PBEsol DFPT permittivity and Born charges with their ground state (45 atoms, 36 k-points, further k-points of its own for the field's response, spin-polarised): 75 s on 16 vCPUs (AMD EPYC).", "phonopy, phonon spectrum and thermal properties from given force constants (45 atoms): 15 s on 4 vCPUs (AMD EPYC).", "phonopy, phonon density of states from given force constants (45 atoms): 6 s on 4 vCPUs (AMD EPYC).", "Together these used 53 vCPU-hours."]}}